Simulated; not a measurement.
{"formula": "SiC", "space_group": "P6_3mc", "property": "point defect", "of": {"defect": "As on Si's site", "site": ["Si", "2b", "1/3", "2/3", 0.3125]}, "method": {"name": "HSE06 supercell at one k-point, with the atoms held where r²SCAN left them after a search in PBEsol, and corrected for its size", "program": "VASP 6.6.1, with our DFT code for the band gap and the permittivities, and pydefect 0.10.1 for the correction", "known_error": "Twenty donors' levels were 0.13 eV from measured ones on average, but the eight deeper than 0.1 eV were 0.3 off and the worst 1.2."}, "notes": ["The remaining notes are on the crystal's structure and ground state.", "The gap in r²SCAN is typically 20 to 30% too narrow, by our tests."], "caution": "Some of these results are doubtful; see the notes after them.", "structure": {"cell": {"a": 3.078, "c": 40.289}, "sites": [["Si", "2a", 0, 0, 0], ["Si", "2a", 0, 0, 0.125], ["Si", "2a", 0, 0, 0.2501], ["Si", "2b", "1/3", "2/3", 0.0625], ["Si", "2b", "1/3", "2/3", 0.3125], ["Si", "2b", "1/3", "2/3", 0.4376], ["Si", "2b", "1/3", "2/3", 0.6876], ["Si", "2b", "1/3", "2/3", 0.8751], ["C", "2a", 0, 0, 0.0469], ["C", "2a", 0, 0, 0.1719], ["C", "2a", 0, 0, 0.297], ["C", "2b", "1/3", "2/3", 0.1095], ["C", "2b", "1/3", "2/3", 0.3594], ["C", "2b", "1/3", "2/3", 0.4844], ["C", "2b", "1/3", "2/3", 0.7346], ["C", "2b", "1/3", "2/3", 0.9221]], "relaxed_in": "r²SCAN", "starting_structure": "a calculated one from the Materials Project"}, "values": {"stable_charges": null, "transition_levels": null}, "ground_state": {"method": "r²SCAN", "program": "our DFT code", "energy_above_hull_meV_per_atom": 0, "magnetic_order": "none"}, "notes_on_the_results": {"notes": ["Charges from +1 to −1 were calculated, in a supercell of 288 atoms whose images lie 9.2 Å apart. There, at one mean-value k-point, away from Γ, VASP relaxed twelve defect structures with PBEsol, and then, with r²SCAN, the best at each charge that the defect held. A relaxation stops, often at its first step in the second functional, once it is predicted to gain under 4 meV more in the first or 8 meV in the second, and that gain is counted. One that runs out of steps may have up to 50 meV left. The size correction (after Kumagai and Oba) uses a static permittivity of 9.8 to 10.3 by axis. Of three sites it is on the one that is lowest at a charge of +1, by 0.01 and 0.05 eV in PBEsol. Its other charges were started only there, and on another site its levels may differ. Of the eight sites that Si has, only three were calculated.", "VASP then ran HSE06 on three of the defect's structures and on the perfect cell, with the atoms held. Those are the states that were stable in r²SCAN or might become so, and the hybrid hasn't tested any other charge. The valence-band top is the perfect cell's highest level, moved by r²SCAN's step from its k-point to the true top, and the gap of 2.9 eV is HSE06's by our DFT code.", "Its levels in HSE06 aren't settled, since not every run finished soundly.", "Counting from the valence-band top, the study from r²SCAN's energies, in the same gap, has (+1/0) shallow, about 0.07 eV from the conduction-band bottom by a hydrogen-like model.", "These further numbers aren't settled. By HSE06's own states, at +1 and 0, (+1/0) lies 0.05 eV below the conduction-band bottom. The energy of so spread an electron depends on the cell. At its one k-point, the perfect crystal's lowest empty level lies 0.35 eV above the conduction-band bottom, and the electron gains up to 0.04 eV by exchange with itself.", "The remaining notes are on the crystal's structure and ground state.", "One structure of this formula that might lie lower, SiC (a second form in space group R3m, with 98 atoms in its primitive cell), went uncalculated, so the energy above the hull may be too low."]}, "run_times": {"this_property": ["Our DFT code, r²SCAN single point (32 atoms, 64 k-points): 8 s on 4 vCPUs (AMD EPYC).", "Our DFT code, HSE06 single point (32 atoms, 64 k-points): 62 s on 16 vCPUs (AMD EPYC).", "Our DFT code, r²SCAN single point with band energies (32 atoms, 100 k-points, bands at 4 k-points): 11 s on 4 vCPUs (AMD EPYC).", "Our DFT code, r²SCAN DFPT Γ-point phonons, permittivity and Born charges with their ground state (32 atoms, 64 k-points, further k-points of its own for the field's response): 94 s on 16 vCPUs (AMD EPYC).", "pydefect, finite-size charge corrections, 14 runs: 3 to 11 s each on 4 vCPUs, summing to 78 s.", "Its runs, timed or not, include those on the perfect crystal, and the semilocal search for the defect's structures."]}}